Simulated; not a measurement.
{"formula": "Cu6IrO8Cl", "space_group": "Fm-3m", "property": "a calculation that gave no result", "of": {"calculation": "magnetocrystalline anisotropy", "settings": {"functional": "r2SCAN", "self-consistent": false}}, "method": {"name": "magnetocrystalline anisotropy, for the crystal as relaxed in r²SCAN+U (U = 3 eV on Cu)", "program": "dft"}, "notes": ["The remaining notes are on the crystal's structure and ground state.", "In our tests on ten oxides and oxychlorides of divalent Cu, the gap in r²SCAN with a U missed measured ones by 0.4 eV on average, and was from 1.0 too narrow to 0.4 too wide.", "r²SCAN+U can choose the wrong magnetic order, or give one to a crystal that really has none.", "Where Cu is beyond divalent, the gap and the moments can be false: r²SCAN with a U gave both to LaCuO₃, whose films are paramagnetic metals (Wang et al., arXiv:2504.07369, 2025)."], "caution": "The crystal's structure or ground state is in some doubt; see the notes after the results.", "structure": {"cell": {"a": 9.062}, "sites": [["Cu", "24d", 0, 0.25, 0.25], ["Ir", "4a", 0, 0, 0], ["O", "32f", 0.1347, 0.1347, 0.1347], ["Cl", "4b", 0.5, 0.5, 0.5]], "relaxed_in": "r²SCAN+U (U = 3 eV on Cu)", "starting_structure": "a calculated one, made by putting other elements into a structure from the Materials Project or the Crystallography Open Database and relaxing it with the learned potential PET-OMat"}, "ground_state": {"method": "r²SCAN+U", "program": "dft", "energy_above_hull_meV_per_atom": 0, "magnetic_order": "antiferromagnetic"}, "notes_on_the_results": {"notes": ["The anisotropy is not settled, since spin–orbit coupling cants the spins or mixes the levels too strongly for second variation to hold. Second variation gives K = −22.19 MJ/m³, which isn't given as a value. Spin–orbit coupling is added to the collinear state by second variation. In r²SCAN the spin moments within atomic spheres are Cu ±0.57, O ±0.06 μB. This calculation leaves out the U, so its moments and gap differ from the ground state's. Without spin–orbit coupling, and on a rough k-mesh, the gap is about 0.3 eV. The finest k-mesh has 600 points, with 202 empty bands and a smearing of 0.05 eV.", "The remaining notes are on the crystal's structure and ground state.", "In rougher runs, whose k-points may differ, another magnetic order lies only 0.8 meV per Cu above the one that is given, and has a gap in r²SCAN+U that is about 0.5 eV narrower.", "In its magnetic order, a distortion shifts atoms by up to 0.04 Å, which is averaged out in the structure that is given."]}, "run_times": {"this_calculation": ["r²SCAN single point with force-theorem magnetic anisotropy, 3 runs (32 atoms, spin-polarised): from 2.0 min (32 k-points) to 7.3 min (75 k-points, 600-point k-mesh for the non-self-consistent bands) on 16 vCPUs, summing to 11 min.", "pymatgen, Ewald sums of magnetic dipoles: 1 s on 4 vCPUs (AMD EPYC).", "Together these used 3.0 vCPU-hours."]}}